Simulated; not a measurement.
{"formula": "TlCuZrS3", "space_group": "Cmcm", "property": "large polarons", "method": {"name": "r²SCAN, by Fröhlich's model and Feynman's solution of it, from the band masses, the Born charges and the vibrations at Γ", "program": "dft", "known_error": "In our tests on six simple semiconductors and halides, the electrons' coupling lay within 20% of the value that follows from measurements in five (listed by Devreese, arXiv:cond-mat/0004497) and was half of it in CuCl (whose measured phonon we took from memory), and holes, edges of d or f bands and compounds of Pb, Bi or Po weren't tested."}, "notes": ["Spin–orbit coupling is left out. Where an edge is made of the levels of Tl, other than s levels, it can change that carrier's mass severalfold, and the other values change with the mass.", "Masses are in electron masses, at the polar phonons' energy from each band edge, and α is the Fröhlich coupling. The model leaves out short-range forces, which can trap a carrier whatever its α.", "Here k is in the reciprocal vectors of the cell that is given.", "The remaining notes are on the crystal's structure and ground state.", "r²SCAN puts Cu's and Ag's filled d levels too high, so such a compound's gap is typically 0.6 to 1.1 eV too narrow, and can close."], "caution": "Some of these results are doubtful; see the notes after them.", "structure": {"cell": {"a": 3.732, "b": 14.228, "c": 9.809}, "sites": [["Tl", "4c", 0, 0.2567, 0.25], ["Cu", "4c", 0, 0.5375, 0.25], ["Zr", "4a", 0, 0, 0], ["S", "4c", 0, 0.9394, 0.25], ["S", "8f", 0, 0.3787, 0.5519]], "relaxed_in": "r²SCAN", "starting_structure": "a calculated one from the Materials Project"}, "values": {"electron_frohlich_coupling": 1.81, "electron_polaron_binding_meV": 50, "electron_polaron_mass_m_e": 1.1, "hole_frohlich_coupling": 1.9, "hole_polaron_binding_meV": 51, "hole_polaron_mass_m_e": 1.2, "mean_longitudinal_polar_phonon_meV": 28}, "ground_state": {"method": "r²SCAN", "program": "dft", "energy_above_hull_meV_per_atom": 0, "magnetic_order": "none"}, "notes_on_the_results": {"notes": ["ε∞ is 9.35 and ε₀ is 41.9, and 1/ε∞ − 1/ε₀, as a mean over directions, is 0.0824. The longitudinal polar modes that screen most lie between 13 and 41 meV. One mean stands for them only roughly.", "Electrons, at Γ: the conductivity mass is 0.71, and α uses ⟨√m⟩² = 0.89. Summed over the polar modes, α is 1.81, and with a mean phonon of 27 meV the length √(ħ/2mω) is 12.5 Å. The polaron is bound by 50.3 meV, and its mass is 1.1. With the band's anisotropy, the coupling is taken to add to the polaron's mass as α = 2.21 would in a round band. By direction and band, the masses run from about 0.34 to 2.4 or more, so one mass stands for them only roughly.", "Holes, at the zone-boundary point k = (0, 1, 0): the conductivity mass is 0.68, and α uses ⟨√m⟩² = 0.94. Summed over the polar modes, α is 1.90, and with a mean phonon of 26 meV the length √(ħ/2mω) is 12.5 Å. The polaron is bound by 51.2 meV, and its mass is 1.2. With the band's anisotropy, the coupling is taken to add to the polaron's mass as α = 2.75 would in a round band. By direction and band, the masses run from about 0.29 to 9.0 or more, so one mass stands for them only roughly. At 0.44 Å⁻¹ from this edge the band is still within 0.03 eV of it, where even the heaviest fitted mass would put it 0.08 eV away. So the band is flatter along that way than the model takes it to be, or has another valley there, and these carriers' values are rough.", "With so narrow a calculated gap, ε∞ and a light band's mass can be far off, and the polarons' values with them."]}, "run_times": {"this_property": ["r²SCAN DFPT Γ-point phonons, permittivity and Born charges with their ground state (12 atoms, 120 k-points, 810-point k-mesh for the density and further k-points of its own for the field's response): 2.5 min on 16 vCPUs (AMD EPYC).", "r²SCAN single point with band energies, 2 runs (12 atoms, 120 k-points, bands at 56 k-points): 9 to 11 s each on 16 vCPUs (AMD EPYC).", "Together these used 45 vCPU-minutes."]}}